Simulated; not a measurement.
{"formula": "LaFeNiP2", "space_group": "I-4m2", "property": "plasma frequency and Fermi velocity", "method": {"name": "r²SCAN", "program": "The DFT code and BoltzTraP2 26.3.1", "known_error": "In our tests on 28 metals, its plasma frequencies missed the measured ones by 13% in the median and were mostly too high, most of all in the magnets Fe and FeSn, at 1.7 and 2.6 times the measured."}, "notes": ["BoltzTraP2 interpolated the bands from 207 irreducible k-points. The sums over the Fermi surface are at 300 K, without spin–orbit coupling. The plasma frequency is Drude's, unscreened. All electrons are taken to have one mean free path λ, which isn't calculated. Correlations that make electrons heavier are left out.", "These are the figures of the magnetic order that is given, and can change much with that order.", "The remaining notes are on the crystal's structure and ground state.", "r²SCAN can give a metal moments that are too large, or that the real one lacks, and can choose the wrong order."], "values": {"plasma_frequency_eV": 2.5, "rms_fermi_velocity_1e5_m_per_s": 2.54, "resistivity_times_mean_free_path_1e-16_ohm_m2": 21.5, "lowest_plasma_frequency_eV": 2.12, "highest_plasma_frequency_eV": 2.67, "resistivity_times_mean_free_path_along_best_axis_1e-16_ohm_m2": 19.2, "resistivity_times_mean_free_path_along_worst_axis_1e-16_ohm_m2": 28.4}, "structure": {"cell": {"a": 3.853, "c": 11.108}, "sites": [["La", "2a", 0, 0, 0], ["Fe", "2c", 0, 0.5, 0.25], ["Ni", "2d", 0, 0.5, 0.75], ["P", "4e", 0, 0, 0.3546]], "relaxed_in": "r²SCAN", "starting_structure": "a calculated one from the Alexandria database"}, "ground_state": {"method": "r²SCAN", "program": "dft", "energy_above_hull_meV_per_atom": 0, "magnetic_order": "antiferromagnetic"}, "notes_on_the_results": {"notes": ["The plasma frequency is 2.67 eV in the ab plane and 2.12 along c, with a root mean square of 2.50. On their own k-mesh, these sums have 0.61 states per eV and atom at the Fermi level.", "The resistivity times λ is 19.2 × 10⁻¹⁶ Ω m² in the ab plane and 28.4 along c, with a harmonic mean of 21.5."]}, "run_times": {"this_property": ["r²SCAN single point with band energies, 3 runs (10 atoms, 640 k-points, spin-polarised): from 28 s (bands at 100 k-points) to 61 s (bands at 320 k-points) on 16 vCPUs (AMD EPYC), summing to 2.0 min.", "BoltzTraP2, band interpolation and Boltzmann transport, 2 runs (10 atoms, 10 bands): 4 s (100 irreducible k-points) and 4 s (207 irreducible k-points) on 4 vCPUs (AMD EPYC).", "Together these used 33 vCPU-minutes."]}}